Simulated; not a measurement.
{"material": "amorphous La₀.₈Ti₀.₂O₁.₆ on InGaAs₂", "family": "amorphous insulators on silicon, germanium and other cubic channels", "design": {"channel": "InGaAs2", "host": "La", "guest": "Ti", "share": 0.2, "nitrogen": 0}, "what": "one periodic stack of amorphous La₀.₈Ti₀.₂O₁.₆ and InGaAs₂(001), with two interfaces", "formula": "Ga24In24La40Ti10As40O92", "method": "A stack is periodic, with two abrupt interfaces on InGaAs₂(001), and has no native oxide, interlayer, hydrogen or fixed charge. Both of the channel's faces end in Ga and In. The insulator has just enough extra anions to take the electrons of the faces' cut bonds. The channel is an unstrained, ordered cell of eight atoms, and not a random alloy. The insulator was melted and quenched between the faces by the learned potential PET-MAD, with every mass set to 25 u, under restraints that keep the channel whole, its back bonds free of anions, the anions apart and the film unpolarised. Then r²SCAN relaxed it for up to about eight steps at one k-point, with the channel's inner planes held, and lined up the two sides by the potentials at their atoms. The insulator's edges are medians over 6 cells of the glass alone, which PET-MAD quenched and r²SCAN relaxed. They are from PBE0 with 1/ε∞ of exact exchange, in one snapshot of PET-MAD's zero-point and 300 K vibrations. The channel's edges are HSE06's at r²SCAN's lattice, with the valence edge raised as spin–orbit coupling raises r²SCAN's. The code is our DFT code, but for the channel's lattice and spin–orbit shift and the glass's ε∞, which are VASP's.", "check_against_measurements": {"summary": "This method failed its check, against internal photoemission from one group on 12 channels and photoemission from seven groups on silicon. Between channels, a change in the insulator's conduction edge over the channel's valence edge was 0.68 eV off (root mean square), where 0.5 was allowed and predicting no change gives 0.70. A change of insulator was 0.69 eV off for electrons, against 0.64, and 0.87 for holes, against 0.92. Without silica, both were about twice as far off as predicting no change. Against internal photoemission, the conduction edges of insulators other than silica lay 0.5 eV too low on silicon, on average, and 0.5 eV too high on germanium. Barriers for holes were 0.7 eV too high on average, and Al₂O₃'s and HfO₂'s on silicon 0.9 to 2.3 eV too high. Nine of the alloy channels weren't compared, SiGe among them. The channel's gap, which the barrier for electrons subtracts, is unchecked, as are the density, the permittivity and the bonds.", "properties": {}}, "caveats": ["The potential feels no long-range field, and it sets where the ions near the interface end up, and so the interface's dipole. Melting eight pairs again in r²SCAN moved their mean barriers by up to 0.7 eV, and the standard errors leave that out.", "A stack has a gap if r²SCAN gives it over 0.3 eV at its one k-point. The others are averaged in, and the mean is unsound if they are the majority.", "By our own rule, a cell is partly crystallised if its cations' strongest Bragg peak is over half a perfect crystal's. Glassy ones have 0.15 to 0.4 of it, and some lie between.", "The hybrid's gaps of these glasses can miss those of real films by about 2 eV either way. Silica's is 9.9 eV against a measured 8.9 (Afanas'ev and Stesmans, 2000)."], "this_stack": {"electron_barrier_ev": 2.971, "hole_barrier_ev": 1.962, "r2scan_gap_at_one_k_point_ev": 1.575}, "mean_of_all_stacks": {"electron_barrier_ev": 2.928, "hole_barrier_ev": 2.005, "percent_with_a_gap": 100.0}, "partly_crystallised": false, "strongest_bragg_peak_of_the_cations": 0.23, "mean_atom_of_the_channel_faces": {"bonds_to_insulator_anions": 2.125, "bonds_to_insulator_cations": 0.0, "bonds_along_the_face": 0.0, "share_with_under_four_bonds": 0.0}, "largest_force_left_ev_angstrom": 0.477, "quench_ps": 14.1, "structure_from_learned_potential": {"lattice_angstrom": [[11.782, 0.0, 0.0], [0.0, 11.782, 0.0], [0.0, 0.0, 32.854]], "sites_fractional": [["Ga", 0.9877, 0.9974, 0.4452], ["In", 0.2522, 0.304, 0.4651], ["Ga", 0.0097, 0.5339, 0.4505], ["In", 0.2169, 0.7164, 0.4373], ["Ga", 0.5162, 0.0326, 0.4452], ["In", 0.7352, 0.2467, 0.4538], ["Ga", 0.4939, 0.4803, 0.449], ["In", 0.7774, 0.7765, 0.4495], ["As", 0.111, 0.3816, 0.4091], ["As", 0.3737, 0.1448, 0.4078], ["As", 0.1109, 0.8782, 0.4006], ["As", 0.3897, 0.6182, 0.4032], ["As", 0.6167, 0.3723, 0.4033], ["As", 0.8807, 0.1368, 0.406], ["As", 0.6157, 0.8777, 0.4056], ["As", 0.8848, 0.634, 0.4033], ["Ga", 0.002, 0.2536, 0.3602], ["In", 0.2575, 0.0079, 0.3597], ["Ga", 0.0004, 0.7524, 0.3563], ["In", 0.2474, 0.4952, 0.3589], ["Ga", 0.4966, 0.2469, 0.3591], ["In", 0.7517, 0.0043, 0.3593], ["Ga", 0.5006, 0.7503, 0.3584], ["In", 0.7496, 0.5003, 0.3591], ["As", 0.1151, 0.125, 0.3138], ["As", 0.385, 0.375, 0.3138], ["As", 0.1151, 0.625, 0.3138], ["As", 0.385, 0.875, 0.3138], ["As", 0.6151, 0.125, 0.3138], ["As", 0.885, 0.375, 0.3138], ["As", 0.6151, 0.625, 0.3138], ["As", 0.885, 0.875, 0.3138], ["Ga", 0.0, 0.0, 0.269], ["In", 0.25, 0.25, 0.269], ["Ga", 0.0, 0.5, 0.269], ["In", 0.25, 0.75, 0.269], ["Ga", 0.5, 0.0, 0.269], ["In", 0.75, 0.25, 0.269], ["Ga", 0.5, 0.5, 0.269], ["In", 0.75, 0.75, 0.269], ["As", 0.1151, 0.375, 0.2241], ["As", 0.385, 0.125, 0.2241], ["As", 0.1151, 0.875, 0.2241], ["As", 0.385, 0.625, 0.2241], ["As", 0.6151, 0.375, 0.2241], ["As", 0.885, 0.125, 0.2241], ["As", 0.6151, 0.875, 0.2241], ["As", 0.885, 0.625, 0.2241], ["Ga", 0.0, 0.25, 0.1793], ["In", 0.25, 0.0, 0.1793], ["Ga", 0.0, 0.75, 0.1793], ["In", 0.25, 0.5, 0.1793], ["Ga", 0.5, 0.25, 0.1793], ["In", 0.75, 0.0, 0.1793], ["Ga", 0.5, 0.75, 0.1793], ["In", 0.75, 0.5, 0.1793], ["As", 0.1151, 0.125, 0.1345], ["As", 0.385, 0.375, 0.1345], ["As", 0.1151, 0.625, 0.1345], ["As", 0.385, 0.875, 0.1345], ["As", 0.6151, 0.125, 0.1345], ["As", 0.885, 0.375, 0.1345], ["As", 0.6151, 0.625, 0.1345], ["As", 0.885, 0.875, 0.1345], ["Ga", 0.9993, 0.9972, 0.0905], ["In", 0.2566, 0.2433, 0.0903], ["Ga", 0.0048, 0.4929, 0.0901], ["In", 0.2547, 0.7439, 0.0876], ["Ga", 0.5028, 0.9958, 0.0898], ["In", 0.7507, 0.2516, 0.0903], ["Ga", 0.4966, 0.5023, 0.0901], ["In", 0.7558, 0.7473, 0.0889], ["As", 0.1263, 0.3691, 0.0447], ["As", 0.3903, 0.119, 0.0431], ["As", 0.1061, 0.8642, 0.045], ["As", 0.393, 0.6228, 0.0377], ["As", 0.6073, 0.3735, 0.048], ["As", 0.8934, 0.1313, 0.0453], ["As", 0.6241, 0.8774, 0.0429], ["As", 0.8831, 0.6071, 0.0444], ["Ga", 0.0246, 0.2412, 0.9985], ["In", 0.2335, 0.0092, 0.005], ["Ga", 0.0136, 0.7052, 0.0], ["In", 0.2696, 0.4681, 0.9958], ["Ga", 0.5039, 0.2494, 0.999], ["In", 0.731, 0.0399, 0.0038], ["Ga", 0.5306, 0.7463, 0.9944], ["In", 0.7215, 0.5102, 0.0021], ["La", 0.8618, 0.4053, 0.8359], ["O", 0.1255, 0.8428, 0.5389], ["O", 0.6184, 0.1605, 0.9757], ["O", 0.9272, 0.0194, 0.6919], ["Ti", 0.6431, 0.4738, 0.6231], ["La", 0.5503, 0.7353, 0.6073], ["O", 0.9927, 0.2724, 0.7079], ["O", 0.9515, 0.3124, 0.9568], ["La", 0.2239, 0.6818, 0.5443], ["O", 0.4452, 0.5605, 0.8211], ["La", 0.141, 0.1327, 0.7231], ["O", 0.8288, 0.8661, 0.7594], ["La", 0.6104, 0.2104, 0.8204], ["O", 0.4515, 0.8308, 0.9578], ["O", 0.6764, 0.7792, 0.6648], ["O", 0.6232, 0.6147, 0.8723], ["O", 0.7394, 0.6081, 0.6126], ["O", 0.2328, 0.4296, 0.934], ["O", 0.123, 0.3684, 0.5128], ["O", 0.286, 0.1851, 0.5105], ["La", 0.0646, 0.1862, 0.5397], ["Ti", 0.3265, 0.2945, 0.9166], ["La", 0.7945, 0.9473, 0.6511], ["La", 0.7728, 0.245, 0.9255], ["O", 0.7213, 0.7501, 0.5107], ["O", 0.4074, 0.3836, 0.4804], ["O", 0.6301, 0.643, 0.9701], ["O", 0.3019, 0.7833, 0.4868], ["O", 0.3925, 0.818, 0.7339], ["O", 0.1119, 0.1218, 0.979], ["O", 0.8063, 0.0337, 0.9446], ["O", 0.8794, 0.2123, 0.8634], ["O", 0.6488, 0.3852, 0.8606], ["O", 0.0564, 0.4036, 0.8583], ["O", 0.9334, 0.3418, 0.5605], ["La", 0.8176, 0.9339, 0.5374], ["O", 0.6546, 0.1247, 0.8831], ["O", 0.075, 0.5498, 0.5747], ["La", 0.814, 0.9959, 0.8647], ["O", 0.4008, 0.5537, 0.7309], ["Ti", 0.5433, 0.0236, 0.5996], ["O", 0.1737, 0.4887, 0.6804], ["O", 0.6659, 0.0113, 0.7211], ["O", 0.4568, 0.1402, 0.7763], ["O", 0.1513, 0.9732, 0.6419], ["O", 0.3812, 0.3187, 0.7076], ["La", 0.2705, 0.7275, 0.945], ["O", 0.0029, 0.0959, 0.7753], ["O", 0.643, 0.1774, 0.57], ["O", 0.9165, 0.5131, 0.4979], ["O", 0.426, 0.7273, 0.5525], ["La", 0.5395, 0.4913, 0.9196], ["O", 0.173, 0.7665, 0.6105], ["O", 0.7202, 0.3315, 0.5124], ["O", 0.4568, 0.968, 0.4919], ["O", 0.203, 0.9146, 0.95], ["O", 0.0797, 0.0634, 0.4827], ["La", 0.0744, 0.431, 0.7414], ["O", 0.7691, 0.2903, 0.7808], ["O", 0.1264, 0.6094, 0.4765], ["O", 0.6097, 0.1341, 0.4734], ["O", 0.7236, 0.0455, 0.8023], ["La", 0.2528, 0.6828, 0.7585], ["O", 0.5561, 0.3825, 0.7842], ["O", 0.657, 0.9239, 0.5825], ["O", 0.7419, 0.266, 0.6844], ["Ti", 0.7814, 0.2411, 0.5562], ["O", 0.7004, 0.5533, 0.7954], ["La", 0.0652, 0.6252, 0.6469], ["La", 0.4944, 0.7588, 0.8532], ["La", 0.261, 0.5315, 0.8584], ["O", 0.8268, 0.1723, 0.6131], ["O", 0.9377, 0.7706, 0.9569], ["La", 0.5459, 0.6996, 0.7199], ["O", 0.1987, 0.0171, 0.8298], ["O", 0.1912, 0.9489, 0.7401], ["O", 0.1112, 0.2421, 0.6118], ["La", 0.9466, 0.3191, 0.64], ["Ti", 0.7908, 0.6561, 0.6685], ["O", 0.6112, 0.0899, 0.6452], ["La", 0.3464, 0.9597, 0.7885], ["Ti", 0.587, 0.4942, 0.8242], ["O", 0.8597, 0.1328, 0.5293], ["O", 0.4024, 0.3717, 0.8784], ["O", 0.9126, 0.4922, 0.7725], ["O", 0.1719, 0.0337, 0.5671], ["Ti", 0.6802, 0.2339, 0.6342], ["O", 0.5784, 0.5692, 0.484], ["O", 0.8754, 0.5452, 0.8871], ["Ti", 0.0173, 0.4549, 0.5368], ["La", 0.3758, 0.4825, 0.6688], ["La", 0.994, 0.9644, 0.9538], ["O", 0.1766, 0.2696, 0.7718], ["O", 0.1511, 0.7341, 0.6981], ["La", 0.3624, 0.3759, 0.7725], ["La", 0.4873, 0.2219, 0.5217], ["La", 0.0317, 0.4786, 0.9224], ["O", 0.5554, 0.3285, 0.6384], ["O", 0.6626, 0.8652, 0.8893], ["La", 0.8438, 0.1442, 0.7407], ["O", 0.0199, 0.9889, 0.8867], ["O", 0.8798, 0.9086, 0.4711], ["La", 0.4972, 0.767, 0.4922], ["La", 0.4943, 0.1551, 0.7067], ["O", 0.5542, 0.5208, 0.5832], ["O", 0.4531, 0.9208, 0.623], ["O", 0.9077, 0.759, 0.6663], ["La", 0.7189, 0.5416, 0.5284], ["O", 0.3329, 0.0778, 0.6853], ["O", 0.4297, 0.1092, 0.5762], ["O", 0.1284, 0.6134, 0.9798], ["O", 0.2138, 0.5077, 0.788], ["La", 0.5474, 0.0022, 0.9222], ["O", 0.3944, 0.1526, 0.9279], ["O", 0.4162, 0.3528, 0.9695], ["O", 0.7024, 0.4166, 0.9497], ["O", 0.7472, 0.3677, 0.6022], ["O", 0.0464, 0.7423, 0.7833], ["O", 0.6148, 0.5286, 0.6754], ["La", 0.0172, 0.8648, 0.7246], ["La", 0.8511, 0.6877, 0.7911], ["O", 0.4248, 0.9494, 0.8679], ["La", 0.7817, 0.707, 0.9075], ["O", 0.8911, 0.518, 0.6714], ["La", 0.0745, 0.1904, 0.834], ["La", 0.0926, 0.8235, 0.8454], ["O", 0.2123, 0.2251, 0.888], ["La", 0.7394, 0.4397, 0.7329], ["O", 0.758, 0.6439, 0.7238], ["Ti", 0.0991, 0.9027, 0.5921], ["La", 0.2649, 0.1269, 0.6194], ["Ti", 0.691, 0.9301, 0.7668], ["La", 0.2519, 0.9781, 0.5029], ["O", 0.9412, 0.9143, 0.5923], ["O", 0.392, 0.6326, 0.9028], ["O", 0.1497, 0.6708, 0.8897], ["O", 0.8832, 0.7985, 0.8526], ["O", 0.5908, 0.8235, 0.7854], ["O", 0.2911, 0.7766, 0.8196], ["La", 0.2987, 0.8584, 0.6712], ["O", 0.4248, 0.6868, 0.6578], ["La", 0.2603, 0.0351, 0.8957]]}, "structure_after_r2scan": {"lattice_angstrom": [[11.782, 0.0, 0.0], [0.0, 11.782, 0.0], [0.0, 0.0, 32.854]], "sites_fractional": [["Ga", 0.9891, 0.0009, 0.4443], ["In", 0.2516, 0.3127, 0.4656], ["Ga", 0.0118, 0.5403, 0.4495], ["In", 0.2225, 0.7209, 0.4363], ["Ga", 0.5194, 0.0305, 0.4409], ["In", 0.7402, 0.2479, 0.452], ["Ga", 0.4989, 0.4836, 0.45], ["In", 0.7811, 0.7786, 0.4496], ["As", 0.1096, 0.3828, 0.4089], ["As", 0.3752, 0.1478, 0.4064], ["As", 0.1112, 0.8793, 0.3998], ["As", 0.3919, 0.6179, 0.4024], ["As", 0.6178, 0.3741, 0.4027], ["As", 0.8832, 0.139, 0.4041], ["As", 0.6179, 0.874, 0.4038], ["As", 0.8862, 0.638, 0.4022], ["Ga", 0.0038, 0.2548, 0.3595], ["In", 0.2585, 0.009, 0.36], ["Ga", 0.0021, 0.7542, 0.356], ["In", 0.2479, 0.4952, 0.3594], ["Ga", 0.4985, 0.2494, 0.3589], ["In", 0.7526, 0.0049, 0.3594], ["Ga", 0.5006, 0.7499, 0.3582], ["In", 0.7509, 0.5017, 0.3594], ["As", 0.1151, 0.125, 0.3138], ["As", 0.385, 0.375, 0.3138], ["As", 0.1151, 0.625, 0.3138], ["As", 0.385, 0.875, 0.3138], ["As", 0.6151, 0.125, 0.3138], ["As", 0.885, 0.375, 0.3138], ["As", 0.6151, 0.625, 0.3138], ["As", 0.885, 0.875, 0.3138], ["Ga", 0.0, 0.0, 0.269], ["In", 0.25, 0.25, 0.269], ["Ga", 0.0, 0.5, 0.269], ["In", 0.25, 0.75, 0.269], ["Ga", 0.5, 0.0, 0.269], ["In", 0.75, 0.25, 0.269], ["Ga", 0.5, 0.5, 0.269], ["In", 0.75, 0.75, 0.269], ["As", 0.1151, 0.375, 0.2241], ["As", 0.385, 0.125, 0.2241], ["As", 0.1151, 0.875, 0.2241], ["As", 0.385, 0.625, 0.2241], ["As", 0.6151, 0.375, 0.2241], ["As", 0.885, 0.125, 0.2241], ["As", 0.6151, 0.875, 0.2241], ["As", 0.885, 0.625, 0.2241], ["Ga", 0.0, 0.25, 0.1793], ["In", 0.25, 0.0, 0.1793], ["Ga", 0.0, 0.75, 0.1793], ["In", 0.25, 0.5, 0.1793], ["Ga", 0.5, 0.25, 0.1793], ["In", 0.75, 0.0, 0.1793], ["Ga", 0.5, 0.75, 0.1793], ["In", 0.75, 0.5, 0.1793], ["As", 0.1151, 0.125, 0.1345], ["As", 0.385, 0.375, 0.1345], ["As", 0.1151, 0.625, 0.1345], ["As", 0.385, 0.875, 0.1345], ["As", 0.6151, 0.125, 0.1345], ["As", 0.885, 0.375, 0.1345], ["As", 0.6151, 0.625, 0.1345], ["As", 0.885, 0.875, 0.1345], ["Ga", 0.0008, 0.9957, 0.0906], ["In", 0.2567, 0.2432, 0.0898], ["Ga", 0.0043, 0.4938, 0.0896], ["In", 0.2558, 0.7434, 0.0874], ["Ga", 0.5032, 0.9956, 0.0891], ["In", 0.7504, 0.2518, 0.0906], ["Ga", 0.4978, 0.5016, 0.0899], ["In", 0.7557, 0.7475, 0.0883], ["As", 0.1261, 0.3714, 0.0451], ["As", 0.3917, 0.1197, 0.0429], ["As", 0.1071, 0.8642, 0.0455], ["As", 0.3963, 0.6242, 0.0383], ["As", 0.6072, 0.3719, 0.0485], ["As", 0.8937, 0.1307, 0.0469], ["As", 0.6269, 0.8804, 0.0424], ["As", 0.8821, 0.6068, 0.0437], ["Ga", 0.0229, 0.2397, 0.0004], ["In", 0.2341, 0.0097, 0.0052], ["Ga", 0.014, 0.7098, 0.0004], ["In", 0.2746, 0.4683, 0.9972], ["Ga", 0.5057, 0.25, 0.9978], ["In", 0.7337, 0.0444, 0.0028], ["Ga", 0.5338, 0.7492, 0.9938], ["In", 0.7182, 0.5096, 0.0016], ["La", 0.879, 0.4194, 0.8362], ["O", 0.1269, 0.8536, 0.5363], ["O", 0.6182, 0.1591, 0.9751], ["O", 0.9213, 0.0225, 0.6872], ["Ti", 0.6245, 0.4739, 0.6246], ["La", 0.5399, 0.7349, 0.6084], ["O", 0.0174, 0.2794, 0.7044], ["O", 0.9479, 0.3101, 0.9592], ["La", 0.2229, 0.6926, 0.5434], ["O", 0.4585, 0.5603, 0.8216], ["La", 0.1853, 0.1657, 0.7226], ["O", 0.833, 0.8759, 0.7519], ["La", 0.6301, 0.2167, 0.8166], ["O", 0.4535, 0.8356, 0.9585], ["O", 0.6671, 0.7745, 0.6649], ["O", 0.6279, 0.6156, 0.8727], ["O", 0.7174, 0.604, 0.6073], ["O", 0.2349, 0.4322, 0.936], ["O", 0.1219, 0.3778, 0.5106], ["O", 0.2849, 0.1918, 0.5095], ["La", 0.0599, 0.1957, 0.5374], ["Ti", 0.3238, 0.2968, 0.9173], ["La", 0.7864, 0.937, 0.6532], ["La", 0.7747, 0.252, 0.9226], ["O", 0.7236, 0.7538, 0.5093], ["O", 0.4111, 0.3832, 0.4786], ["O", 0.6317, 0.6439, 0.9701], ["O", 0.3066, 0.7913, 0.4844], ["O", 0.3976, 0.8263, 0.7357], ["O", 0.1123, 0.1224, 0.981], ["O", 0.807, 0.0381, 0.9439], ["O", 0.8864, 0.2276, 0.8621], ["O", 0.6527, 0.3856, 0.8604], ["O", 0.0687, 0.4257, 0.8607], ["O", 0.927, 0.3599, 0.558], ["La", 0.8159, 0.9438, 0.5369], ["O", 0.6601, 0.1249, 0.8801], ["O", 0.0765, 0.5602, 0.5742], ["La", 0.814, 0.9918, 0.8636], ["O", 0.4067, 0.5582, 0.7317], ["Ti", 0.5487, 0.0263, 0.5975], ["O", 0.1729, 0.5122, 0.6815], ["O", 0.6667, 0.0222, 0.7185], ["O", 0.469, 0.1491, 0.774], ["O", 0.1586, 0.9881, 0.6386], ["O", 0.3544, 0.3206, 0.7095], ["La", 0.2719, 0.7286, 0.9459], ["O", 0.0205, 0.0939, 0.7689], ["O", 0.6468, 0.167, 0.564], ["O", 0.9181, 0.5265, 0.4967], ["O", 0.423, 0.7304, 0.5511], ["La", 0.536, 0.4915, 0.9182], ["O", 0.1739, 0.7787, 0.6081], ["O", 0.7179, 0.3377, 0.5081], ["O", 0.4591, 0.9793, 0.4896], ["O", 0.2033, 0.9169, 0.95], ["O", 0.0838, 0.074, 0.4786], ["La", 0.0876, 0.4388, 0.7417], ["O", 0.7911, 0.2965, 0.779], ["O", 0.1304, 0.6138, 0.4743], ["O", 0.6191, 0.1284, 0.4671], ["O", 0.7413, 0.0512, 0.7995], ["La", 0.2537, 0.6942, 0.7566], ["O", 0.5764, 0.3938, 0.7806], ["O", 0.6567, 0.921, 0.5803], ["O", 0.7638, 0.2759, 0.6802], ["Ti", 0.7779, 0.2458, 0.5532], ["O", 0.7257, 0.5567, 0.7997], ["La", 0.0647, 0.6479, 0.6473], ["La", 0.4959, 0.758, 0.8536], ["La", 0.2562, 0.5349, 0.8585], ["O", 0.8333, 0.1937, 0.6068], ["O", 0.9374, 0.7764, 0.9579], ["La", 0.548, 0.704, 0.721], ["O", 0.2051, 0.0216, 0.8303], ["O", 0.2196, 0.9782, 0.7375], ["O", 0.1148, 0.2585, 0.6059], ["La", 0.956, 0.3314, 0.6383], ["Ti", 0.7838, 0.6499, 0.6656], ["O", 0.6231, 0.0954, 0.6418], ["La", 0.3627, 0.967, 0.7894], ["Ti", 0.603, 0.5001, 0.8249], ["O", 0.8606, 0.1427, 0.5239], ["O", 0.3976, 0.3735, 0.8787], ["O", 0.9291, 0.5065, 0.7702], ["O", 0.1686, 0.046, 0.5638], ["Ti", 0.6902, 0.2401, 0.6326], ["O", 0.5804, 0.572, 0.4855], ["O", 0.8714, 0.5316, 0.8962], ["Ti", 0.0193, 0.4663, 0.5359], ["La", 0.3728, 0.493, 0.6687], ["La", 0.9944, 0.9692, 0.9526], ["O", 0.1858, 0.2809, 0.7785], ["O", 0.1496, 0.7623, 0.6977], ["La", 0.3762, 0.3914, 0.7743], ["La", 0.4908, 0.2091, 0.5157], ["La", 0.0343, 0.4767, 0.9278], ["O", 0.5578, 0.3214, 0.6456], ["O", 0.6679, 0.8664, 0.8899], ["La", 0.8624, 0.1539, 0.7355], ["O", 0.0178, 0.9924, 0.8851], ["O", 0.8809, 0.913, 0.4699], ["La", 0.5027, 0.7738, 0.4935], ["La", 0.5047, 0.1716, 0.7033], ["O", 0.5021, 0.5217, 0.5997], ["O", 0.4592, 0.9258, 0.6224], ["O", 0.8946, 0.7567, 0.6603], ["La", 0.7283, 0.5408, 0.5287], ["O", 0.3508, 0.0935, 0.6779], ["O", 0.4322, 0.1069, 0.5723], ["O", 0.1286, 0.6162, 0.9813], ["O", 0.2223, 0.5198, 0.7882], ["La", 0.553, 0.0061, 0.9213], ["O", 0.3961, 0.1566, 0.9289], ["O", 0.4156, 0.3545, 0.9704], ["O", 0.6893, 0.4095, 0.9518], ["O", 0.7176, 0.372, 0.5938], ["O", 0.056, 0.764, 0.782], ["O", 0.6212, 0.5289, 0.6775], ["La", 0.0352, 0.9054, 0.7278], ["La", 0.8623, 0.7005, 0.7848], ["O", 0.43, 0.952, 0.868], ["La", 0.7854, 0.7058, 0.907], ["O", 0.888, 0.5223, 0.6654], ["La", 0.0801, 0.1857, 0.8322], ["La", 0.0986, 0.8278, 0.846], ["O", 0.2095, 0.2251, 0.8896], ["La", 0.7474, 0.4459, 0.734], ["O", 0.7621, 0.6459, 0.7223], ["Ti", 0.1009, 0.9156, 0.5904], ["La", 0.2685, 0.1412, 0.6141], ["Ti", 0.6979, 0.9404, 0.7635], ["La", 0.2517, 0.9858, 0.501], ["O", 0.9438, 0.9256, 0.5899], ["O", 0.3951, 0.6358, 0.9035], ["O", 0.1539, 0.6801, 0.8908], ["O", 0.8854, 0.7946, 0.8508], ["O", 0.6022, 0.8321, 0.7844], ["O", 0.2978, 0.7792, 0.8194], ["La", 0.3062, 0.8777, 0.6717], ["O", 0.4176, 0.6956, 0.661], ["La", 0.2663, 0.0368, 0.8962]]}, "definitions": "The barrier for holes is the channel's valence edge less the insulator's, and that for electrons is the insulator's conduction edge less the channel's. By our own rule, the glass's valence edge passes over one filled level for every 20 anions, which in oxides usually puts it 0.2 to 0.7 eV under the highest, and with nitrogen can put it further. Its conduction edge passes over up to as many empty levels that are spread over fewer than ten atoms.", "run_times": ["r²SCAN and HSE06 on the channel's crystal in our DFT code (8 atoms): 279 s on 16 vCPUs (AMD EPYC).", "melt, quench and vibrations of the glass with PET-MAD, 6 runs (91 atoms): 893 to 1,368 s each on 4 vCPUs (AMD EPYC, Intel Xeon).", "r²SCAN relaxation of the glass in our DFT code, 6 runs (91 atoms): 183 to 804 s each on 16 vCPUs (AMD EPYC, Intel Xeon).", "levels of the glass in our DFT code, once with HSE06 and twice with dielectric-dependent PBE0, 6 runs (91 atoms): 216 to 385 s each on 16 vCPUs (AMD EPYC).", "melt and quench of the insulator on the channel with PET-MAD, 10 runs (230 atoms): 538 to 1,530 s each on 16 vCPUs (AMD EPYC, Intel Xeon).", "r²SCAN relaxation of the stack in our DFT code, 10 runs (230 atoms): 314 to 923 s each on 16 vCPUs (AMD EPYC)."]}